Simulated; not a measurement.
{"material": "amorphous Zn₄₀Si₃₆B₂₄ oxide", "family": "silicate glasses and oxynitrides", "design": {"base": "Si", "second": "Zn", "second_percent": 40, "third": "B", "third_percent": 24, "fourth": null, "fourth_percent": 0, "nitrogen": 0}, "nominal_atomic_percent": {"B": 9.68, "O": 59.68, "Si": 14.52, "Zn": 16.13}, "method": "One cell of this glass, which learned potentials quenched from the melt and DFT then relaxed. One cell's values scatter about the glass's. Springs kept the hot anions from pairing. So fast a quench leaves more disorder than a real glass has, and the composition may really crystallise or unmix. VASP then calculated the cells in r²SCAN+rVV10 at one k-point, without spin. A cell counts as relaxed if no force is over 0.15 eV/Å. A learned potential proposes how the ions follow a strain or a field, and directions in which it slides are pinned. That can leave one cell's modulus a fifth too high. The moduli are Voigt's averages, an upper bound. Neighbours are counted within 1.32 times the cation's usual distance to its three nearest anions, and their means are over the cations. The mean bond length averages each kind of bond's median. The formation energy is from the elements' crystals and molecules, whose runs had their own cutoff and k-meshes, with no correction. The electrons' responses are plain r²SCAN's. The spectrum is of independent electrons on a finer mesh, with the empty bands raised by HSE06's shift. Tauc's line is fitted where α is 30,000 to 200,000 per cm, and no gap is given where it ends well below the cells' lowest transitions. The index is at 633 nm, from ε∞ in a finite field, with that spectrum's dispersion.", "check_against_measurements": {"summary": "Against measurements on dense films and bulk glasses of oxides and oxynitrides, this method's mean error, and its root-mean-square error in a change, were: density 1% low and 5% (45 cases); Young's modulus 18% low and 21% (29 cases); index 1% high and 3% (34 cases); dielectric constant κ 3% low and 37% (76 cases); Tauc gap 13% low and 23% (31 cases, and 1 with no value). Over amorphous materials of all sorts, they were 1% high and 2% for 50 bond lengths, and 1% high and 13% for 53 coordination numbers. No formation energy or thermal conductivity was compared.", "properties": {"density": {"bar": "met", "least_change_taken_as_resolved": "12%"}, "Young's modulus": {"bar": "missed, with an error in a change of 21% (23% among films), against a bar of 11% and 64% for predicting no change", "least_change_taken_as_resolved": "26%"}, "refractive index": {"bar": "missed, with an error in a change of 4.1% among films, against a bar of 3.5% and 19% for predicting no change", "least_change_taken_as_resolved": "7%"}, "dielectric constant κ": {"bar": "missed, with an error in a change of 37% (45% among films), against a bar of 15% and 90% for predicting no change", "least_change_taken_as_resolved": "57%"}, "Tauc gap": {"bar": "missed, with an error in a change of 23%, against a bar of 9% and 39% for predicting no change", "least_change_taken_as_resolved": "26%"}, "mean bond length": {"bar": "missed, with an error in a change of 2.7% among films, against a bar of 2% and 22% for predicting no change", "least_change_taken_as_resolved": "4%"}, "mean coordination number": {"bar": "missed, with an error in a change of 13% (15% among films), against a bar of 10% and 69% for predicting no change", "least_change_taken_as_resolved": "17%"}}}, "atoms_in_the_cell": {"B": 10, "O": 59, "Si": 14, "Zn": 16}, "density_g_per_cm3": 3.352, "youngs_modulus_gpa": 68.64, "mean_coordination": 3.9, "mean_bond_length_angstrom": 1.742, "formation_energy_ev_per_atom": -2.376, "static_dielectric_constant": 6.753, "refractive_index": 1.634, "bulk_modulus_gpa": 37.764, "shear_modulus_gpa": 28.67, "electronic_dielectric_constant": 2.629, "hse06_gap_between_levels_at_gamma_ev": 4.884, "failures": [], "structure_from_the_learned_potential": {"cubic_cell_side_angstrom": 10.784, "positions_angstrom": {"B": [[10.658, 0.585, 7.095], [0.955, 0.349, 9.093], [1.63, 3.155, 4.115], [6.257, 5.272, 8.356], [6.82, 8.497, 0.451], [8.501, 5.944, 2.266], [4.176, 5.429, 5.181], [6.386, 2.939, 7.904], [0.284, 6.303, 0.186], [1.749, 10.226, 2.103]], "O": [[3.116, 9.09, 6.024], [6.819, 7.29, 10.534], [1.793, 0.885, 2.002], [4.615, 5.224, 3.937], [10.551, 7.691, 6.721], [4.19, 10.465, 8.209], [6.089, 6.576, 7.884], [8.958, 3.619, 5.543], [4.23, 6.789, 5.661], [1.261, 2.84, 5.379], [6.175, 4.237, 7.478], [3.87, 8.164, 3.478], [5.622, 0.633, 10.378], [0.091, 7.629, 10.755], [4.094, 2.582, 1.479], [3.776, 5.319, 8.778], [1.128, 1.452, 9.82], [2.419, 9.528, 1.155], [10.141, 3.379, 8.34], [0.012, 5.75, 1.453], [7.485, 0.447, 5.705], [3.412, 7.674, 10.16], [3.654, 4.543, 6.084], [4.287, 0.391, 2.692], [1.747, 7.223, 4.894], [0.934, 5.53, 10.029], [6.805, 10.647, 8.263], [8.965, 1.844, 10.224], [6.709, 7.656, 4.169], [9.265, 8.335, 4.572], [7.988, 5.285, 1.175], [1.135, 0.466, 7.652], [0.914, 4.015, 3.326], [8.761, 5.28, 3.454], [0.544, 9.931, 9.585], [2.807, 2.585, 3.673], [8.462, 7.328, 2.242], [2.546, 5.048, 1.47], [5.622, 9.465, 6.287], [6.524, 4.956, 9.687], [8.021, 8.759, 6.866], [5.411, 5.67, 1.318], [5.898, 8.657, 1.443], [7.79, 9.38, 0.04], [1.748, 5.99, 7.222], [9.774, 10.718, 1.277], [3.832, 0.848, 5.9], [9.456, 1.189, 3.464], [5.329, 2.104, 8.153], [7.437, 1.233, 1.703], [2.11, 3.457, 7.875], [7.933, 9.809, 2.987], [10.692, 5.434, 5.443], [9.585, 0.803, 7.93], [0.631, 3.26, 0.809], [1.155, 9.672, 3.161], [8.371, 6.299, 5.947], [7.658, 2.517, 8.027], [10.426, 0.631, 5.789]], "Si": [[9.096, 2.183, 8.675], [3.216, 7.918, 4.907], [5.423, 0.59, 8.802], [8.036, 8.304, 3.481], [8.613, 0.361, 2.367], [6.682, 5.772, 0.311], [0.835, 6.631, 6.079], [9.069, 7.808, 6.085], [3.218, 1.59, 2.452], [9.112, 5.118, 5.015], [7.093, 10.14, 6.74], [2.89, 4.842, 7.534], [1.032, 4.488, 1.756], [4.138, 10.234, 6.555]], "Zn": [[2.86, 5.84, 10.497], [0.009, 3.6, 6.579], [4.2, 4.357, 2.223], [9.76, 9.167, 0.028], [5.34, 6.977, 2.848], [0.13, 0.0, 4.133], [5.584, 1.287, 1.464], [1.808, 8.659, 10.287], [0.019, 1.457, 0.664], [6.162, 7.346, 6.047], [4.706, 7.232, 8.981], [0.927, 3.51, 9.608], [2.571, 1.976, 6.649], [8.724, 1.729, 5.184], [4.186, 9.371, 1.894], [7.646, 0.511, 10.574]]}}, "structure_relaxed_by_dft": {"cubic_cell_side_angstrom": 10.727, "positions_angstrom": {"B": [[10.582, 0.549, 7.067], [0.983, 0.363, 9.043], [1.581, 3.135, 4.119], [6.24, 5.235, 8.264], [6.79, 8.448, 0.425], [8.53, 5.913, 2.22], [4.165, 5.39, 5.142], [6.315, 2.913, 7.864], [0.278, 6.275, 0.176], [1.732, 10.143, 2.088]], "O": [[3.06, 9.044, 5.953], [6.781, 7.24, 10.445], [1.752, 0.868, 2.037], [4.647, 5.177, 3.913], [10.508, 7.674, 6.709], [4.106, 10.388, 8.17], [6.089, 6.544, 7.803], [8.88, 3.595, 5.528], [4.201, 6.756, 5.611], [1.183, 2.751, 5.357], [6.119, 4.199, 7.389], [3.843, 8.094, 3.41], [5.54, 0.597, 10.366], [0.091, 7.596, 10.665], [4.048, 2.563, 1.463], [3.792, 5.28, 8.743], [1.187, 1.447, 9.794], [2.413, 9.504, 1.105], [10.07, 3.406, 8.339], [10.704, 5.735, 1.45], [7.377, 0.498, 5.691], [3.433, 7.654, 10.098], [3.623, 4.512, 6.04], [4.254, 0.39, 2.713], [1.72, 7.155, 4.834], [0.961, 5.503, 9.986], [6.718, 10.582, 8.242], [8.923, 1.861, 10.216], [6.696, 7.61, 4.114], [9.247, 8.298, 4.537], [7.991, 5.249, 1.133], [1.141, 0.5, 7.597], [0.88, 4.028, 3.353], [8.756, 5.262, 3.424], [0.544, 9.882, 9.496], [2.773, 2.602, 3.662], [8.471, 7.303, 2.196], [2.526, 5.075, 1.515], [5.567, 9.398, 6.258], [6.532, 4.903, 9.591], [7.983, 8.749, 6.822], [5.396, 5.603, 1.272], [5.876, 8.597, 1.427], [7.753, 9.336, 0.016], [1.776, 6.0, 7.207], [9.738, 10.662, 1.268], [3.822, 0.857, 5.857], [9.451, 1.199, 3.453], [5.249, 2.094, 8.148], [7.408, 1.261, 1.705], [2.076, 3.449, 7.826], [7.899, 9.778, 2.971], [10.636, 5.394, 5.467], [9.538, 0.833, 7.918], [0.65, 3.256, 0.837], [1.156, 9.545, 3.134], [8.325, 6.285, 5.915], [7.582, 2.491, 8.032], [10.298, 0.464, 5.777]], "Si": [[9.031, 2.205, 8.664], [3.18, 7.869, 4.838], [5.331, 0.575, 8.788], [8.023, 8.267, 3.436], [8.587, 0.385, 2.361], [6.676, 5.71, 0.274], [0.84, 6.606, 6.065], [9.032, 7.791, 6.057], [3.179, 1.583, 2.462], [9.06, 5.089, 4.992], [7.024, 10.104, 6.711], [2.887, 4.822, 7.501], [1.017, 4.492, 1.786], [4.089, 10.172, 6.507]], "Zn": [[2.893, 5.815, 10.463], [0.009, 3.601, 6.584], [4.176, 4.324, 2.227], [9.718, 9.121, 0.034], [5.339, 6.927, 2.792], [0.122, 10.649, 4.117], [5.559, 1.296, 1.498], [1.818, 8.616, 10.18], [0.026, 1.466, 0.675], [6.143, 7.3, 5.979], [4.738, 7.213, 8.928], [0.944, 3.491, 9.574], [2.522, 1.941, 6.615], [8.673, 1.713, 5.162], [4.174, 9.33, 1.857], [7.585, 0.524, 10.512]]}}, "run_times": ["melt and quench on the learned potential PET-MAD-S 1.6 (with VASP's single points, to correct its pressure), 6 runs (99 to 104 atoms): 2,519 to 3,874 s each on 16 vCPUs (AMD EPYC, Intel Xeon).", "r²SCAN+rVV10 relaxation in VASP, 6 runs (99 to 104 atoms): 767 to 1,402 s each on 16 vCPUs (AMD EPYC, Intel Xeon).", "r²SCAN response to a field in VASP, 4 runs (99 to 104 atoms): 832 to 2,405 s each on 16 vCPUs (AMD EPYC, Intel Xeon).", "r²SCAN+rVV10 force constants in VASP, 4 runs (99 to 104 atoms): 878 to 1,992 s each on 16 vCPUs (AMD EPYC, Intel Xeon).", "r²SCAN+rVV10 elastic constants in VASP, 4 runs (99 to 104 atoms): 1,532 to 3,257 s each on 16 vCPUs (AMD EPYC, Intel Xeon).", "HSE06 levels in VASP, 4 runs (99 to 104 atoms): 125 to 298 s each on 16 vCPUs (AMD EPYC, Intel Xeon).", "r²SCAN optical spectrum in VASP, 4 runs (99 to 104 atoms): 1,178 to 1,957 s each on 16 vCPUs (AMD EPYC, Intel Xeon).", "r²SCAN response to a field in VASP (again, by damped steps, as the Born charges had missed their sum rule) (102 atoms): 1,394 s on 16 vCPUs (Intel Xeon).", "r²SCAN+rVV10 elastic constants in VASP, with no result, 2 runs: 2,158 to 3,106 s each on 16 vCPUs (AMD EPYC, Intel Xeon)."]}